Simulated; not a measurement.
{"formula": "W4Cr2Al3C3", "space_group": "C2/c", "property": "magnetic ground state among collinear orders", "method": {"name": "r²SCAN", "program": "dft", "known_error": "On metals of V to Ni other than oxides and halides in our tests, it told rightly whether a magnet has a net moment or is an antiferromagnet in 82 of 96, made strong magnets' net moments 14% too large on average, and gave moments to 13 of 22 that have no magnetic order. Its competing phases and elements may have used any of our builds. Put on one zero, their energies agreed within 0.13 meV per atom in nine of ten, but about one magnetic run in fifty ended in another state."}, "notes": ["The moments are spins alone, and a site's is that within a sphere whose radius is about 0.4 of its atom's shortest bond.", "A label such as W2 counts that element's sites, in the structure's order.", "The values with spin–orbit coupling rest on a further run, with no atom moved and the spins started along c. All the others leave it out.", "Moments that are too large can reverse the polarisation's sign, as they do in iron.", "r²SCAN puts the magnetic metals Cr, Fe and Co too low in energy beside many of their compounds, so one that has been made can seem unstable, most of all where that element is among its competing phases.", "In our tests r²SCAN made most magnetic metals' net moments too large, a few by over half. A weak moment can be several times too large, and even a large one may not be real."], "caution": "Some of these results are doubtful; see the notes after them.", "structure": {"cell": {"a": 8.869, "b": 5.112, "c": 13.846, "beta": 102.54}, "sites": [["W", "8f", 0.1129, 0.0854, 0.0884], ["W", "8f", 0.221, 0.0836, 0.4115], ["Cr", "8f", 0.0525, 0.4166, 0.9085], ["Al", "4e", 0, 0.9154, 0.25], ["Al", "8f", 0.1652, 0.4193, 0.2502], ["C", "4c", 0.25, 0.25, 0], ["C", "8f", 0.0808, 0.2576, 0.5001]], "relaxed_in": "r²SCAN", "starting_structure": "a calculated one from the Open Quantum Materials Database"}, "values": {"magnetic_order": "ferromagnetic", "kind_of_order_is_decided_in_this_method": true, "net_moment_μB_per_formula_unit": 4.31, "magnetisation_T": 0.33, "site_moments_μB": {"W2": -0.03, "Cr": 2.1, "Al1": -0.03, "Al2": -0.04, "C1": -0.04, "C2": -0.05}, "spin_polarisation_at_fermi_level_percent": -3, "with_spin_orbit": {"sizes_of_spin_moments_μB": {"Cr": 2.11}, "net_spin_moment_μB_per_formula_unit": 4.33}, "without_it_on_the_same_k_points": {"sizes_of_spin_moments_μB": {"Cr": 2.11}, "net_spin_moment_μB_per_formula_unit": 4.34}, "list_of_orders": [{"order": "parallel spins", "energy_meV_per_magnetic_atom": 0}, {"order": "spins opposed in all of the Cr–Cr pairs at 3.01 Å, all at 4.21 Å and none at 4.28 Å", "energy_meV_per_magnetic_atom": 34}, {"order": "spins opposed in all of the Cr–Cr pairs at 3.01 Å, none at 4.21 Å and none at 4.28 Å", "energy_meV_per_magnetic_atom": 50}, {"order": "spins opposed in none of the Cr–Cr pairs at 3.01 Å, half at 4.21 Å and none at 4.28 Å", "energy_meV_per_magnetic_atom": 59}]}, "ground_state": {"method": "r²SCAN", "program": "dft", "energy_above_hull_meV_per_atom": 134}, "notes_on_the_results": {"notes": ["By their coarse meshes of k-points, the list's energies can be several meV off.", "The polarisation is averaged over about 0.1 eV, and is negative since it favours the minority spin.", "This is the lowest state found from 18 collinear starts. The list's distances and energies, per Cr, are from rougher runs with fewer k-points, on the structure relaxed from parallel spins. With the two compared states relaxed and with the full k-points, the best other state lies 28 meV per Cr higher. The list leaves out further states, from +86 up."]}}